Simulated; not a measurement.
{"formula": "RbNaCd3O4", "space_group": "Cm", "property": "effective masses", "method": {"name": "r²SCAN without spin–orbit coupling or phonons, as the bare bands' conductivity masses, averaged over each edge's carriers at 300 K", "program": "The DFT code and BoltzTraP2 26.3.1"}, "notes": ["A carrier's mass is the harmonic mean over directions.", "The distance to the next band is the least at one k-point, among the states within 0.1 eV of the edge.", "The remaining notes are on the crystal's structure and ground state.", "The gap of an oxide of Zn, Cd, In or tetravalent Sn in r²SCAN is often half the real one."], "caution": "Some of these results are doubtful; see the notes after them.", "values": {"electron_mass_mₑ": 0.26, "electron_masses_by_direction_mₑ": {"along b": 0.23, "at 20° from [101]": 0.24, "at 20° from c": 0.33}, "electron_density_of_states_mass_mₑ": 0.25, "effective_density_of_conduction_states_at_300_K_per_cm3": 3.2e+18, "conduction_bottom_at": "Γ", "distance_to_the_next_conduction_band_eV": 3.69, "hole_mass_mₑ": 2.7, "hole_masses_by_direction_mₑ": {"along b": 1.0, "at 10° from a": 12, "at 10° from the normal to the ab plane": 26}, "hole_density_of_states_mass_mₑ": 4.2, "effective_density_of_valence_states_at_300_K_per_cm3": 2.1e+20, "valence_top_at": "Γ", "distance_to_the_next_valence_band_eV": 0.1}, "structure": {"cell": {"a": 12.974, "b": 3.678, "c": 9.089, "beta": 135.02}, "sites": [["Rb", "2a", 0, 0, 0], ["Na", "2a", 0.186, 0, 0.5529], ["Cd", "2a", 0.3842, 0, 0.2009], ["Cd", "2a", 0.6359, 0, 0.8132], ["Cd", "2a", 0.813, 0, 0.4487], ["O", "2a", 0.2432, 0, 0.8511], ["O", "2a", 0.4084, 0, 0.6403], ["O", "2a", 0.6025, 0, 0.3507], ["O", "2a", 0.773, 0, 0.1717]], "relaxed_in": "r²SCAN", "starting_structure": "a calculated one from the Materials Project"}, "ground_state": {"method": "r²SCAN", "program": "dft", "energy_above_hull_meV_per_atom": 7, "magnetic_order": "none"}, "notes_on_the_results": {"notes": ["The gap of these bands, 0.87 eV, is well under HSE06's with spin–orbit coupling, 1.78, so a light band's mass is probably too light."], "on_the_method": {"known_error": "These bands' gap is far from HSE06's, which our tests don't cover, and a light band's mass can then be off by a factor of two or more."}}, "run_times": {"this_property": ["r²SCAN single point with band energies (9 atoms, 160 k-points, bands at 104 k-points): 34 s on 4 vCPUs (Intel Xeon).", "r²SCAN single point with band energies, 4 runs (9 atoms, 160 k-points): from 9 s (bands at 258 k-points) to 16 s (bands at 320 k-points) on 16 vCPUs (AMD EPYC), summing to 49 s.", "BoltzTraP2, band interpolation and Boltzmann transport (9 atoms, 5 bands, 567 irreducible k-points): 7 s on 4 vCPUs (AMD EPYC).", "Together these used 16 vCPU-minutes."]}}